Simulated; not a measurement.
{"fragment": "chain-C6", "formula": "C6", "abbreviations": {"chain-C6": "a chain of bare carbon atoms, C6"}, "face": "NbSi₂(10-12)", "about": "Part of a survey of atoms and small clusters of C, B, Si and P, some with N or O, which a precursor or co-reactant might leave in the thermal atomic layer deposition of NbSi2 on itself. The slab was cut from the crystal at rev-vdW-DF2's lattice (a = 4.810, c = 6.607 Å), and is 7.6 Å thick, with its lowest 52% of atoms held and Si outermost. In rev-vdW-DF2 it had the lowest surface energy, by only 1 to 3%, of 24 endings of 6 low-index faces that aren't polar, each in its smallest cell, at chemical potentials midway between those of the film's equilibria with its two neighbouring solids. In rev-vdW-DF2's tests of this slab with Cl, CO and an adatom, a finer k-mesh than the energies' moved an energy of adsorption by up to 0.006 eV (0.5%), a wider cell (where the site was the same) by 0.01 eV (1.0%), and more held layers by 0.03 eV (2.5%), where the percentages are of those energies' mean size.", "method": "Plane-wave PAW DFT. rev-vdW-DF2 made the structures and vibrations, from starts that learned potentials proposed, and r²SCAN+rVV10, optB88-vdW and RPBE are single points on those structures. optB88-vdW is close kin to rev-vdW-DF2, so their agreement shows little, and RPBE has no dispersion, so it binds large fragments too weakly. A star marks what is adsorbed. Each fragment is alone in its cell on a clean face, where a film that grows is crowded and rough. Energies are electronic, with no zero-point energy unless they say so. The slab is Nb27Si60, with its lowest 45 atoms held, in a cell of 1.53 nm² by 22.5 Å, with a dipole correction. Its k-mesh is 2×2 shifted for structures and 3×3 shifted for energies, which are extrapolated from a Gaussian smearing of 0.2 eV. Each energy had a search for lower electronic states. rev-vdW-DF2's also tested for a magnet, and the other methods have spin only where it found one. Free molecules and solids were relaxed in rev-vdW-DF2 too, in cells and meshes of their own, and each method has one cutoff for them and the slab. Atoms count as bonded within 1.22 times the sum of their covalent radii plus 0.1 Å, and hollows of different stacking aren't told apart. Wavenumbers are with the slab held still, so by the reduced mass the stretch of a bond to one of its atoms is too low, by up to about half where that atom is much the lighter.", "search": "The learned potential PET-MAD relaxed 112 starts, which were made by docking it at random sites. It then tried 96 changes to the lowest. Another learned potential relaxed 144 more starts. DFT relaxed 2 of the proposed structures.", "known_errors": ["Against 9 binding energies of H, O and small molecules on Ru, Rh and Ir, derived from measurements, the mean absolute error was 0.33 eV (29% of the mean size) in rev-vdW-DF2, 0.49 (43%) in r²SCAN+rVV10, 0.33 (29%) in optB88-vdW and 0.29 (25%) in RPBE. In rev-vdW-DF2, all of them were too strong. RPBE's error is mostly that of NH₃ and two alkanes, which it binds too weakly or not at all. In rev-vdW-DF2, 7 differences between them of over 0.2 eV (0.61 on average) were 25% off, and 100% had the right sign. So rev-vdW-DF2 missed our pass mark (0.2 eV and 25%, with differences under 50% off and 85% right in sign). Trends between faces are barely tested. No measured case had a halogen, a precursor or a large ligand, or was on Mo or a compound.", "No measured case had B, Si, P, a bare cluster or a C–C scission, and the error in an energy of formation grows with each atom.", "A random 75 early fragments were searched again, about three times as hard and from another seed. In rev-vdW-DF2 that found a state over 0.1 eV lower (3% of a mean formation energy) in 6 of them, by at most 0.8 eV. The larger ones among them had had about 50 to 65 starts on PET-MAD, where later ones have 112."], "first_starts_that_became_something_else_on_PET-MAD": {"cyclo[C(C)CCCC]*": 2}, "formation_energy_eV": {"reaction": "6 CH4(g) → chain-C6* + 12 H2(g)", "rev-vdW-DF2": 8.78, "r²SCAN+rVV10": 10.09, "optB88-vdW": 8.75, "RPBE": 10.8, "range": "2.05 eV, 21% of their mean size (1.34 eV without RPBE)", "signs": "agree"}, "formation_energy_per_atom_eV": {"rev-vdW-DF2": 1.46, "r²SCAN+rVV10": 1.68, "optB88-vdW": 1.46, "RPBE": 1.8}, "in_rev-vdW-DF2": {"bonded": "C to 2 Nb and 1 Si; C to 1 Nb and 1 Si (×4); C to 1 Nb and 2 Si", "bonds_to_the_slab_Å": {"C1–Si(s)": [1.84], "C1–Nb(s)": [2.21, 2.31], "C2–Si(s)": [1.97], "C2–Nb(s)": [2.22], "C3–Si(s)": [1.98], "C3–Nb(s)": [2.31], "C4–Si(s)": [1.94], "C4–Nb(s)": [2.48], "C5–Si(s)": [1.91], "C5–Nb(s)": [2.3], "C6–Si(s)": [1.86, 1.89], "C6–Nb(s)": [2.33]}, "own_bonds_Å": {"C1–C2": 1.43, "C2–C3": 1.47, "C3–C4": 1.47, "C4–C5": 1.47, "C5–C6": 1.43}, "bader_charge_e": -5.74, "bader_charges_e": {"C1": -1.27, "C2": -0.69, "C3": -0.74, "C4": -0.73, "C5": -0.75, "C6": -1.55}, "work_function_eV": {"clean": 4.98, "with_it": 5.0}, "d_band_centre_of_the_bonded_atoms_when_clean_eV": 0.61, "largest_move_of_a_slab_atom_Å": 0.7, "wavenumbers_cm-1": "349 369 396 426 461 526 533 574 580 612 634 712 777 943 1041 1137 1217 1234", "poses_and_their_eV_above_it_on_the_structures_mesh": [["C to 2 Nb and 1 Si; C to 1 Nb and 1 Si (×4); C to 1 Nb and 2 Si", 0.0], ["C to 2 Nb and 1 Si; C to 1 Nb and 1 Si (×3); C to 2 Nb; C to 1 Nb and 2 Si", 0.17]], "structure_Å": "C1 0.00 0.00 0.53; C2 -1.18 0.75 0.82; C3 -1.27 2.21 0.62; C4 -2.64 2.71 0.49; C5 -3.71 1.71 0.57; C6 -5.07 2.07 0.32; Nb(s) -0.79 1.09 -1.34; Nb(s) 0.52 -1.75 -0.70; Si(s) 1.66 0.70 0.15; Si(s) -2.91 0.00 0.24; Si(s) -0.04 3.49 -0.25; Nb(s) -3.84 2.32 -1.64; Si(s) -3.05 4.46 -0.24; Si(s) -6.38 1.11 -0.59; Si(s) -5.42 3.91 0.10"}, "run_times": ["a search for a fragment's poses with the learned potential PET-MAD (93 atoms): 704 s on 16 vCPUs (AMD EPYC).", "relaxations with a learned potential, and not DFT (93 atoms): 17 s on one shared H100.", "rev-vdW-DF2 relaxation of a slab, 3 runs (87 to 93 atoms): 33 to 140 s each on 16 vCPUs (AMD EPYC, Intel Xeon).", "rev-vdW-DF2 single point on a slab, with a search for lower electronic states, 3 runs (87 to 93 atoms): 16 to 196 s each on 16 vCPUs (AMD EPYC).", "r²SCAN+rVV10 single point on a slab, with a search for lower electronic states, 2 runs (87 to 93 atoms): 126 to 136 s each on 16 vCPUs (AMD EPYC).", "optB88-vdW single point on a slab, with a search for lower electronic states, 2 runs (87 to 93 atoms): 36 to 49 s each on 16 vCPUs (AMD EPYC).", "RPBE single point on a slab, with a search for lower electronic states, 2 runs (87 to 93 atoms): 31 to 90 s each on 16 vCPUs (AMD EPYC, Intel Xeon).", "rev-vdW-DF2 force constants of an adsorbate by finite differences in the DFT code (93 atoms): 388 s on 16 vCPUs (AMD EPYC)."]}